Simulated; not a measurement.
{"formula": "K3Zn2FeF9", "space_group": "C2/m", "property": "relaxed structure and formation energy", "method": {"name": "r²SCAN+U (U = 2.5 eV on Fe)", "program": "dft", "known_error": "On oxides and halides with a U in our tests, it missed measured formation enthalpies by 0.03 eV per atom and volumes by 1% on average. Its competing phases and elements may have used any of our builds. Put on one zero, their energies agreed within 0.13 meV per atom in nine of ten, but about one magnetic run in fifty ended in another state."}, "notes": ["A learned potential took the relaxation's first steps, and DFT finished it. No distortion of lower symmetry was looked for, except any that an order of spins or orbitals brings, so the crystal may be unstable against one.", "The hull is built from a list of measured and predicted phases of these elements, in the same method. Most of those were relaxed by a learned potential and then loosely by DFT, which in a few left the potential's cell as it was.", "The energies of the metals with a U, and of O₂, F₂ and Cl₂, each have a shift that is fitted to measured formation enthalpies.", "In our tests on fluorides of Cr and Co, the method favoured the metal's higher valence by about 0.2 eV per metal atom, which bears on the energy above the hull.", "A label such as K1 counts that element's sites, in the structure's order.", "The formation energy is relative to bcc K, hcp Zn, Fe's fitted energy and F₂'s fitted energy.", "Our list of phases has no other structure of this formula, so none was compared.", "Its gap is called direct or indirect in the zone of the magnetic cell, which is twice as large as the crystal's primitive cell and folds its bands.", "In our tests on five chlorides and bromides, the gap in r²SCAN with a U was up to 1.5 eV too narrow. We have tested no fluoride, whose gap may be several eV too narrow.", "r²SCAN+U can choose the wrong magnetic order, or give one to a crystal that really has none.", "With a U, an order of the d orbitals can distort a crystal far more than it really does."], "caution": "Some of these results are doubtful; see the notes after them.", "structure": {"cell": {"a": 10.011, "b": 5.71, "c": 7.083, "beta": 90.01}, "sites": [["K", "2a", 0, 0, 0], ["K", "4i", 0.334, 0, 0.3325], ["Zn", "4i", 0.3335, 0, 0.836], ["Fe", "2c", 0, 0, 0.5], ["F", "2b", 0, 0.5, 0], ["F", "4e", 0.25, 0.25, 0], ["F", "4i", 0.1716, 0, 0.6682], ["F", "8j", 0.0831, 0.249, 0.3281]], "relaxed_in": "r²SCAN+U (U = 2.5 eV on Fe)", "before_relaxation": {"source": "a calculated one from the Alexandria database", "space_group": "P-3m1", "cell": {"a": 5.888, "c": 7.126}, "sites": [["K", "1a", 0, 0, 0], ["K", "2d", "1/3", "2/3", 0.3321], ["Zn", "2d", "1/3", "2/3", 0.8338], ["Fe", "1b", 0, 0, 0.5], ["F", "3e", 0.5, 0, 0], ["F", "6i", 0.169, 0.831, 0.6659]]}}, "values": {"formation_energy_eV_per_atom": -2.826, "energy_above_hull_meV_per_atom": 2, "band_gap_eV": 2.75, "gap_is_direct": false, "least_direct_gap_eV": 2.78, "density_g_per_cm3": 3.9, "volume_Å3_per_atom": 13.5, "magnetic_order": "antiferromagnetic", "kind_of_order_is_decided_in_this_method": true, "net_moment_μB_per_formula_unit": 0.0, "dimensions_of_bonding": 3, "is_polar": false, "nearest_neighbours_Å": {"Zn–F": 2.01, "Fe–F": 2.05, "K–F": 2.85}, "neighbours": {"K1 and K2": "12 F at 2.85 to 2.92 Å [KF₁₂ cuboctahedron]", "Zn": "6 F (1 at 2.01, 2 at 2.02 and 3 at 2.03 Å) [ZnF₆ octahedron]", "Fe": "6 F (4 at 2.05 and 2 at 2.09 Å) [FeF₆ octahedron]", "F1 and F2": "2 Zn at 2.02 to 2.03 Å (180° apart) and 4 K at 2.85 to 2.88 Å", "F3 and F4": "1 Zn at 2.01 to 2.03 Å, 1 Fe at 2.05 to 2.09 Å (Zn–F–Fe 178 to 179°) and 4 K at 2.85 to 2.92 Å"}, "shortest_distances_of_other_pairs_Å": {"K–Zn": 3.5, "K–Fe": 3.51}, "lowest_mixture_of_other_formulas": [{"formula": "KZnF3", "space_group": "Pm-3m", "share_of_atoms": 0.667, "formation_energy_eV_per_atom": -2.848}, {"formula": "KFeF3", "space_group": "C2/c", "share_of_atoms": 0.333, "formation_energy_eV_per_atom": -2.789, "structure_is_by_analogy": true}], "energy_above_that_mixture_meV_per_atom": 2}, "notes_on_the_results": {"notes": ["The crystal's structure is within 0.1 Å of space group P-3m1.", "The crystal's relaxation began in space group P-3m1 with 15 atoms in the primitive cell, and didn't keep that symmetry.", "Through its 6 F, Zn shares corners with 3 Zn (Zn–F–Zn 180°) and 3 Fe. Through its 6 F, Fe shares corners with 6 Zn. That count leaves out K.", "Occupations of the d shells' natural orbitals, out of 1 for each spin, with U = 2.5 eV on Fe: Fe, majority 1.00 × 3, 0.99 × 2 and minority 1.00, 0.09, 0.07, 0.03 × 2.", "The electrons with a U may settle in several states, and this is the lowest that a search found in this cell. The orbitals with a U have less symmetry than the starting structure, and the atoms were free to follow."]}, "run_times": {"relaxation_and_ground_state": ["The learned potential PET-OMat, first guess at the structure, which DFT may not use (15 atoms): 10 s on 4 vCPUs (Intel Xeon).", "r²SCAN+U single point (15 atoms, 4×4×4 k-mesh, spin-polarised): 13 s on 4 vCPUs (AMD EPYC).", "r²SCAN+U search for the lowest filling of the orbitals, 3 runs (spin-polarised, light settings): from 19 s (30 atoms, 8 k-points) to 2.2 min (15 atoms, 18 k-points) on 4 vCPUs, summing to 3.1 min.", "r²SCAN+U single point, 12 runs (15 atoms): from 9 s (48 k-points, light settings) to 34 s (4×4×4 k-mesh, spin-polarised) on 4 vCPUs, summing to 3.2 min.", "r²SCAN+U single point, 7 runs (30 atoms, spin-polarised, light settings): from 5 s to 14 s (both of those: 24 k-points) on 16 vCPUs, summing to 60 s.", "r²SCAN+U relaxation, 6 runs (spin-polarised): from 10 s (15 atoms, 48 k-points, 5 steps) to 50 s (30 atoms, 128 k-points, 2 steps) on 16 vCPUs, summing to 3.2 min.", "r²SCAN+U single point with band energies, 2 runs (30 atoms, 128 k-points, spin-polarised): 59 s (bands at 29 k-points) and 80 s (bands at 112 k-points) on 16 vCPUs.", "Together these used 2.2 vCPU-hours."]}}